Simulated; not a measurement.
{"formula": "Pt3Bi2S2", "space_group": "C2/m", "property": "orbital make-up of the electronic states", "method": {"name": "r²SCAN, with Löwdin's projections of the states", "program": "our DFT code", "known_error": "In our tests on 61 crystals, our DFT code and VASP agreed within 0.05 eV on a centre and 1 point on a share nine times in ten, but another choice of orbitals often changes a share by 10 to 60% of itself, and typically moves a centre by 0.1 eV, or by 0.3 for an early metal's d and 0.7 for a metal's p."}, "notes": ["Our DFT code projects the states on free atoms' orbitals, made orthogonal by Löwdin's method, and our own script averages over energy, so counts and shares are approximate.", "A shell's centre is the mean energy of the middle 80% of its filled states, over all its element's atoms, and its marks are the means around their 10% and 90% points. Its count includes its share of the bonds, so a formally empty shell has one too.", "Energies are from the Fermi level, and states are counted down to −12 eV, or −17 for Bi 6s, Bi 6p and S 3p. A shell may have gaps between its marks, so its centre is a mean and needn't be a level. Weight in a distant band can pull a mark far out, and the centre too.", "Densities of states are of both spins, and are converged to about 5%, except beside narrow peaks and in dips. Those at the Fermi level are averaged over about 0.1 eV, so beside a steep edge they take in its tail.", "The rest of the states lies in shells that aren't named, such as most elements' outer s, or in no orbital, as between the atoms. Most metals' empty p shells aren't projected on, so their neighbours' counts and shares take in part of that weight.", "These states are calculated without spin–orbit coupling, which would split Bi 6p and Pt 5d."], "values": {"filled_shells": {"Pt 5d": {"electrons_per_atom": 8.8, "centre_eV": -3.69, "lower_mark_eV": -6.0, "upper_mark_eV": -1.8}, "Bi 6s": {"electrons_per_atom": 1.9, "centre_eV": -11.36, "lower_mark_eV": -12.3, "upper_mark_eV": -4.8}, "Bi 6p": {"electrons_per_atom": 2.9, "centre_eV": -3.83, "lower_mark_eV": -6.4, "upper_mark_eV": -0.7}, "S 3p": {"electrons_per_atom": 4.5, "centre_eV": -4.47, "lower_mark_eV": -7.0, "upper_mark_eV": -1.5}}, "states_at_the_fermi_level_per_eV_per_atom": 0.23, "mean_states_per_eV_per_atom_in_ranges_from_the_fermi_level": {"−1.5 to 0 eV": 0.39, "−0.3 to 0 eV": 0.25, "0 to 0.3 eV": 0.29, "0 to 1.5 eV": 0.41}, "shares_at_the_fermi_level_percent": {"Bi 6p": 53, "Pt 5d": 25, "S 3p": 12, "Bi 6s": 2, "the rest": 8}, "states_at_the_fermi_level_per_eV_per_atom_of_its_element": {"Pt 5d": 0.14, "Bi 6s": 0.018, "Bi 6p": 0.43, "S 3p": 0.097}}, "structure": {"cell": {"a": 11.655, "b": 8.945, "c": 8.414, "beta": 134.89}, "sites": [["Pt", "4e", 0.25, 0.25, 0], ["Pt", "4g", 0, 0.2359, 0], ["Pt", "4i", 0.2057, 0, 0.6615], ["Bi", "4i", 0.0242, 0, 0.7926], ["Bi", "4i", 0.4943, 0, 0.2102], ["S", "8j", 0.218, 0.2596, 0.692]], "relaxed_in": "r²SCAN", "starting_structure": "a guess, made by putting other elements into another crystal's structure, and relaxing or resizing it with learned potentials"}, "ground_state": {"method": "r²SCAN", "program": "our DFT code", "energy_above_hull_meV_per_atom": 68, "magnetic_order": "none"}, "notes_on_the_results": {"notes": ["Within 1.5 eV of the Fermi level the density of states, per eV and atom and averaged over about 0.1 eV, is highest (0.83) at the lower end of that range. Within 1.5 eV of the Fermi level it is lowest (0.23) at the Fermi level.", "The remaining notes are on the crystal's structure and ground state.", "Another structure of this formula, a measured one (COD 7128637) in space group I2_13, lies 18 meV per atom below the crystal.", "Spin–orbit coupling takes the ground state's density of states at the Fermi level from 0.23 to 0.30 per eV per atom."]}, "run_times": {"this_property": ["Our DFT code, r²SCAN single point with density of states (14 atoms, 6×6×6 k-mesh, 11×11×11 k-mesh for the density of states): 2.0 min on 16 vCPUs (Intel Xeon)."]}}